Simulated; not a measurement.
{"formula": "Sr2ZnAl", "space_group": "R3m", "property": "magnetic moments under pressure", "method": {"name": "r²SCAN+rVV10, from cells of slightly less and more volume with the shape and atoms relaxed, at 0 K", "program": "dft", "known_error": "In our tests of r²SCAN on three strongly magnetic metals, the net moment's fall with pressure was within 12% of the measured one in two of them, but three times too small in YFe₂, and in 29 crystals whose d ln m/d ln V was 1 or more, another meta-GGA found no magnetic order in half, and typically differed by a factor of two in the rest."}, "notes": ["Its molecules, chains or layers are only weakly bound to one another, so the modulus, and any slope per GPa, is rough."], "caution": "The crystal's structure or ground state is in some doubt; see the notes after the results.", "structure": {"cell": {"a": 4.49, "c": 24.187}, "sites": [["Sr", "3a", 0, 0, 0], ["Sr", "3a", 0, 0, 0.1783], ["Zn", "3a", 0, 0, 0.4219], ["Al", "3a", 0, 0, 0.7566]], "relaxed_in": "r²SCAN+rVV10", "starting_structure": "a calculated one from the Alexandria database"}, "values": {"log_moment_slope_with_log_volume": -1.67, "hydrostatic_bulk_modulus_GPa": 19.9}, "ground_state": {"method": "r²SCAN+rVV10", "program": "dft", "energy_above_hull_meV_per_atom": 18, "magnetic_order": "ferromagnetic", "kind_of_order_is_decided_in_this_method": false}, "notes_on_the_results": {"notes": ["With 2% less and more volume (steps of 0.02 in ln V), and the shape and atoms relaxed, in the same magnetic order, the pressure changes by +0.41 and −0.38 GPa, which is a bulk modulus of 19.9 GPa. Each 1% of volume changes a by 0.15% and c by 0.69%.", "The integral of the spin density's size, which is 0.14 μB per atom, changes by +3.22% when squeezed and by −3.46% when stretched, so d ln m/d ln V is −1.67. The net moment changes by −0.006 and +0.004 μB per formula unit.", "The remaining notes are on the crystal's structure and ground state.", "The magnetic order is undecided, since no order with opposed spins was tried. DFT often gives a metal weak moments that the real one lacks, so this one's may not be real."]}, "run_times": {"this_property": ["r²SCAN+rVV10 relaxation in a fixed cell, 7 runs (4 atoms, 1,728 k-points, spin-polarised): from 46 s (2 steps) to 1.8 min (1 step) on 16 vCPUs, summing to 8.3 min."]}}